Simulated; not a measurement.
{"formula": "RbBS2", "space_group": "R-3c", "property": "effective masses", "method": {"name": "r²SCAN+rVV10 without spin–orbit coupling or phonons, as the bare bands' conductivity masses, averaged over each edge's carriers at 300 K", "program": "The DFT code and BoltzTraP2 26.3.1"}, "notes": ["A carrier's mass is the harmonic mean over directions.", "The distance to the next band is the least at one k-point, among the states within 0.1 eV of the edge.", "The remaining notes are on the crystal's structure and ground state.", "The gap in r²SCAN+rVV10 is typically 20 to 30% too narrow, by our tests."], "caution": "Some of these results are doubtful; see the notes after them.", "structure": {"cell": {"a": 15.908, "c": 8.702}, "sites": [["Rb", "18e", 0.4472, 0, 0.25], ["B", "18e", 0.1132, 0, 0.25], ["S", "18e", 0.2246, 0, 0.25], ["S", "18e", 0.8828, 0, 0.25]], "relaxed_in": "r²SCAN+rVV10", "starting_structure": "a measured one from the Crystallography Open Database"}, "values": {"electron_mass_mₑ": 3.1, "electron_masses_by_direction_mₑ": {"in the ab plane": 2.8, "along c": 3.8}, "electron_density_of_states_mass_mₑ": 7.5, "effective_density_of_conduction_states_at_300_K_per_cm3": 5.1e+20, "conduction_bottom_at": "Γ", "distance_to_the_next_conduction_band_eV": 0.0, "hole_mass_mₑ": 1.7, "hole_masses_by_direction_mₑ": {"in the ab plane": 1.2, "along c": 6.8}, "hole_density_of_states_mass_mₑ": 1.8, "effective_density_of_valence_states_at_300_K_per_cm3": 6.3e+19, "valence_top_at": "Γ", "distance_to_the_next_valence_band_eV": 0.08}, "ground_state": {"method": "r²SCAN+rVV10", "program": "dft", "energy_above_hull_meV_per_atom": 0, "magnetic_order": "none"}, "notes_on_the_results": {"notes": ["Two bands meet at the conduction bottom."], "on_the_method": {"known_error": "We have no test on bands as narrow as its electrons', whose masses depend strongly on the functional, and whose real carriers often hop as small polarons, while in our tests the holes' masses of nine semiconductors were 13% off HSE06's."}}, "run_times": {"this_property": ["r²SCAN+rVV10 single point with band energies, 6 runs (24 atoms, 3×3×3 k-mesh): from 12 s (bands at 19 k-points) to 38 s (bands at 320 k-points) on 16 vCPUs (AMD EPYC), summing to 2.6 min.", "r²SCAN+rVV10 single point with band energies (24 atoms, 3×3×3 k-mesh, bands at 1 k-point): 11 s on 4 vCPUs (AMD EPYC).", "BoltzTraP2, band interpolation and Boltzmann transport (24 atoms, 7 bands, 417 irreducible k-points): 12 s on 4 vCPUs (AMD EPYC).", "Together these used 43 vCPU-minutes."]}}